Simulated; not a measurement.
{"formula": "Zn2Al2S5", "space_group": "P2_1", "property": "Seebeck coefficient against doping and temperature", "of": {"carriers": "electrons"}, "method": {"name": "Boltzmann equation at a constant relaxation time, on r²SCAN's bands with spin–orbit coupling", "program": "The DFT code and BoltzTraP2 26.3.1", "known_error": "In our only tests with gaps over 1 eV in r²SCAN, on three oxides and TiCoSb, whose gaps reach 2.2 eV, it fell short of all 14 measured coefficients, typically by a third. Our checks add no k-points between the lines that a note describes, so a value can occasionally be off by several times what they show, above all where many bands cross near an edge, as in a supercell."}, "notes": ["Each mass is that of one parabolic band with as many electrons and the same conductivity or Seebeck coefficient.", "The values without an axis are for grains of all orientations side by side. In so low a symmetry the axes are the conductivity's principal ones, which are found anew at each doping and temperature.", "While one sign of carrier conducts, the coefficient depends on how the relaxation time changes with energy, and not on its length. The second set of values has scattering in proportion to the density of states, which in doped crystals missed measurements by more, nearly always falling short, and sometimes had the wrong sign.", "Doping only moves the Fermi level in the static crystal's bands, which is crude at 10²¹ per cm³. Phonon drag and polarons are left out, and whether the crystal can be so doped or so heated isn't calculated.", "The remaining notes are on the crystal's structure and ground state.", "The gap in r²SCAN is typically 20 to 30% too narrow, by our tests."], "values": {"net_doping_per_cm3": [1e+18, 1e+19, 1e+20, 1e+21], "seebeck_coefficient_microvolt_per_K": {"300 K": [-336, -155, -76, -60], "600 K": [-465, -278, -169, -101], "900 K": [-596, -404, -246, -128]}, "seebeck_coefficient_with_scattering_by_density_of_states_microvolt_per_K": {"300 K": [-288, -113, 11, -1], "600 K": [-379, -188, -31, 37], "900 K": [-458, -263, -87, 30]}, "seebeck_coefficient_by_axis_microvolt_per_K": {"best conducting": {"300 K": [-336, -155, -85, -55], "600 K": [-471, -285, -178, -93], "900 K": [-601, -408, -249, -119]}, "second": {"300 K": [-336, -155, -77, -67], "600 K": [-467, -281, -173, -110], "900 K": [-603, -411, -254, -137]}, "third": {"300 K": [-335, -154, -63, -60], "600 K": [-455, -268, -153, -100], "900 K": [-581, -388, -232, -128]}}, "conductivity_over_relaxation_time_1e18_per_ohm_m_s": {"300 K": [0.093, 0.91, 7.3, 43], "600 K": [0.08, 0.78, 6.2, 38], "900 K": [0.057, 0.56, 4.9, 32]}, "conductivity_over_relaxation_time_by_axis_1e18_per_ohm_m_s": {"best conducting": {"300 K": [0.1, 0.99, 8.2, 56], "600 K": [0.089, 0.87, 7.2, 47], "900 K": [0.066, 0.64, 5.7, 38]}, "second": {"300 K": [0.092, 0.9, 7.3, 44], "600 K": [0.08, 0.77, 6.2, 40], "900 K": [0.058, 0.57, 5.0, 35]}, "third": {"300 K": [0.085, 0.83, 6.3, 30], "600 K": [0.072, 0.69, 5.1, 27], "900 K": [0.048, 0.47, 3.9, 24]}}, "fermi_level_above_the_conduction_band_bottom_eV": {"300 K": [-0.03, 0.04, 0.22, 0.38], "600 K": [-0.13, -0.01, 0.16, 0.36], "900 K": [-0.29, -0.11, 0.09, 0.32]}, "conductivity_mass_in_electron_masses": {"300 K": [0.3, 0.31, 0.39, 0.65], "600 K": [0.35, 0.36, 0.46, 0.74], "900 K": [0.49, 0.5, 0.58, 0.87]}, "seebeck_mass_in_electron_masses": {"300 K": [0.29, 0.3, 0.57, 2.0], "600 K": [0.4, 0.43, 0.79, 1.8], "900 K": [0.74, 0.77, 1.0, 1.6]}, "highest_power_factor_over_relaxation_time_1e10_W_per_m_K2_s": {"300 K": 18, "600 K": 40, "900 K": 54}, "doping_at_that_power_factor_per_cm3": {"300 K": 6e+20, "600 K": 7e+20, "900 K": 7e+20}, "seebeck_coefficient_at_that_power_factor_microvolt_per_K": {"300 K": -79, "600 K": -118, "900 K": -146}, "with_a_coefficient_of_at_least_100_microvolt_per_K": {"highest_power_factor_over_relaxation_time_1e10_W_per_m_K2_s": {"300 K": 2.2}, "doping_at_that_power_factor_per_cm3": {"300 K": 2e+19}, "seebeck_coefficient_at_that_power_factor_microvolt_per_K": {"300 K": -125}}, "gap_of_these_bands_eV": 3.71}, "structure": {"cell": {"a": 6.508, "b": 6.148, "c": 9.895, "beta": 109.16}, "sites": [["Zn", "2a", 0.0304, 0, 0.3893], ["Zn", "2a", 0.2388, 0.9863, 0.8077], ["Al", "2a", 0.1614, 0.4996, -0.0001], ["Al", "2a", 0.3712, 0.4972, 0.3968], ["S", "2a", 0.0406, 0.6156, 0.4009], ["S", "2a", 0.1639, 0.1299, 0.0037], ["S", "2a", 0.2433, 0.6119, 0.8091], ["S", "2a", 0.3758, 0.1286, 0.4057], ["S", "2a", 0.4276, 0.6228, 0.1983]], "relaxed_in": "r²SCAN", "starting_structure": "a calculated one from the Materials Project"}, "ground_state": {"method": "r²SCAN", "program": "dft", "energy_above_hull_meV_per_atom": 15, "magnetic_order": "none"}, "notes_on_the_results": {"notes": ["The bands have a gap of 3.71 eV, against a gap of 3.71 eV without spin–orbit coupling.", "Within 0.3 eV of their bottom, the conduction bands have minima at Γ (one valley), at a point near k = (0.42, 0.33, −0.21) (4 valleys, 0.26 eV higher) and at a point near k = (0, 0.37, 0.5) (2 valleys, 0.27 eV higher). Here k is in the reciprocal axes of the conventional cell. Valleys with a barrier of under 15 meV between them count as one. Where two bands cross, the interpolation can make the crossing look like a valley.", "The sums count the calculated bands' states within 1.2 eV of the band edges, with BoltzTraP2's limit on the Fermi function's argument (fd._FD_XMAX) set to 60. For the second set, our script finds the mean squared velocity at each energy in bins of 0.005 meV, on up to eight randomly shifted k-meshes.", "BoltzTraP2 interpolated the bands from 1,774 k-points that symmetry leaves distinct, and misses further points near the edges by about 1 meV. The crystal's lattice planes lie up to 9.3 Å apart, so each k-point near a band edge was put on a line of 16 across the zone, at right angles to those planes. As a check, the sums were repeated with lines of half as many, and with a Fourier series that is smoother from one line to the next, each time with other random shifts. That changes the given tables of Seebeck coefficients and conductivities by 2% or less, with a coefficient's size taken as at least 86 μV/K and at most 500.", "The highest power factor is sought among the dopings of 10¹⁷ to 10²¹ per cm³ that give the coefficient the carriers' own sign, and leave the Fermi level within 0.5 eV of the gap. At 300 K its coefficient is under 100 μV/K in size, so the carriers' own conduction of heat would leave a poor thermoelectric."]}, "run_times": {"this_property": ["r²SCAN+SOC single point with band energies, 3 runs (18 atoms, 24 k-points): from 23 s (bands at 33 k-points) to 89 s (bands at 130 k-points) on 16 vCPUs (AMD EPYC), summing to 2.5 min.", "r²SCAN+SOC single point with band energies, 7 runs (18 atoms, 24 k-points): from 2.8 min to 9.1 min (both of those: bands at 230 k-points) on 16 vCPUs (Intel Xeon), summing to 43 min.", "BoltzTraP2, band interpolation and Boltzmann transport, 3 runs (18 atoms, 28 bands): from 22 s (894 irreducible k-points) to 45 s (1,774 irreducible k-points) on 4 vCPUs (AMD EPYC), summing to 1.8 min.", "BoltzTraP2, band interpolation and search for valleys (18 atoms, 28 bands, 169 irreducible k-points): 2 s on 4 vCPUs (Intel Xeon).", "Together these used 12 vCPU-hours."]}}